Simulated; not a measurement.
{"molecule": "Sn(NEtMe)2", "what": "The cross section and rate for the ionisation of bis(ethylmethylamido)tin by electrons, with its polarisability, in the gas", "formula": "C6H16N2Sn", "ligands": {"NEtMe": "ethylmethylamido"}, "about": "Each species is calculated as one molecule in vacuum, in its lowest form found. Molecules are chosen to fill series, and some have never been made.", "series": ["The ions of M(NEtMe)2, in the gas", "The ions of SnX2, in the gas", "The ions of Sn(NEtMe)ₙ, in the gas"], "method": {"structure": "The lowest form found of the neutral, a singlet, from starts that the learned potential OrbMol-v2 proposed. It was relaxed in ωB97X-D3(BJ), in PySCF.", "cross_section": "The binary-encounter-Bethe (BEB) model of Kim and Rudd (Phys. Rev. A 50, 3954), a formula with no fitted constant, on the binding and kinetic energies of Hartree–Fock orbitals from PySCF 2.15.1. Those are in def2-TZVP. The level with the largest share (80%) of the orbital that ωB97X-D3(BJ)'s ion lacks is moved to ωB97M-V's vertical ionisation energy, as is any that lies above that, and the others keep Hartree–Fock's energies, which are often too deep. The rates depend strongly on those levels, so they're rougher than the peak. It's the total over all the ions that a collision gives, but leaves out excitation followed by autoionisation. Orbitals of like energies are listed together. Atoms beyond Ne have that basis uncontracted, and SBKJC core potentials, after Huo and Kim (Chem. Phys. Lett. 319, 576). Ionisation from those cores is left out.", "on_G₀W₀'s_levels": "The same sum, on ωB97X-D3(BJ)'s orbitals in that basis, with their binding energies from PySCF's G₀W₀ (density-fitted, by analytic continuation), and with no level moved. Each estimates a band of the photoelectron spectrum, without spin–orbit coupling, though beyond about 20 eV a real band often breaks up into satellites. Levels that DFT puts deeper than 40 eV only keep DFT's energies, and are marked so. A level's make-up is Löwdin's, in the free atoms' orbitals.", "dipole_and_polarisability": "ωB97M-V without its VV10 term, in PySCF, with all electrons in x2c-TZVPPall and diffuse functions. The polarisability is the electronic part alone, from the dipole in small static fields."}, "checks_against_measurements": ["On 13 measured peak cross sections of main-group molecules (etchants, CO2 and halides of Si, Ga, Ge and Sn), BEB on Hartree–Fock's levels is off by a mean of 1.54 Å² (20.6%), and it misses the limits that were set beforehand (20% in values, 50% in their differences, and 85% of those with the right sign). Its mean signed error is -9.8%, and its largest is 3.71 Å². Its differences between related molecules are 38% off, and 10 of the 11 that are clearly not zero have the right sign. On those 13, BEB on G₀W₀'s levels is off by 22.7%, and misses the limits too. On 7 more (alcohols, oxides of nitrogen and C2H2), which are too few to judge, the two are off by 12.5% and 20.6%, or 16.1% and 19.5% with a rough value for SiMe4.", "The rates, and the cross sections away from the peak, aren't checked.", "On 240 measured photoelectron bands up to 20 eV, of 50 small closed-shell molecules with no metal (matched in order), G₀W₀ is off by a mean of 0.24 eV (1.6%) and at most 1.0 eV, which passes the limit of 3% that was set beforehand. On 58 measured first bands of closed shells, many with heavy atoms, G₀W₀ is off by a mean of 0.15 eV (1.3%) and at most 0.5 eV, which passes the limit of 3% that was set beforehand. Radicals' aren't checked.", "On 16 measured polarisabilities (of hydrides, halides, three metallocenes and OsO4), ωB97M-V is off by a mean of 0.31 Å³ (3.6%), which passes the limit of 6% that was set beforehand, as do its trends. It had no case like this one, so this counts as unchecked."], "doubts": ["Some of these results are doubtful; see the notes after them."], "vertical_ionisation_energy_eV": {"ωB97M-V": 7.48, "PBE0-D3(BJ)": 7.13, "r²SCAN-D4": 6.97, "B2GP-PLYP-D3(BJ)": 7.39}, "Hartree–Fock_orbitals_[binding_eV,kinetic_eV,electrons]": [[8.5, 34.2, 2, "moved to the ionisation energy"], [9.2, 27.7, 2], [9.4, 37.1, 2], [11.7, 38.6, 2], [12.9, 31.3, 4], [13.6, 31.4, 4], [13.9, 31.0, 2], [14.6, 28.8, 6], [15.4, 27.8, 2], [15.6, 32.6, 2], [15.9, 28.9, 2], [16.8, 28.2, 4], [17.2, 25.8, 2], [18.3, 25.2, 2], [21.2, 37.1, 2], [21.6, 34.9, 2], [24.3, 36.7, 4], [27.0, 37.2, 4], [31.9, 45.3, 4], [305.6, 436.0, 12], [422.5, 601.9, 4]], "BEB_cross_section_Å²": {"8 eV": 0.129, "10 eV": 0.867, "12 eV": 1.99, "15 eV": 4.21, "20 eV": 9.55, "30 eV": 17.4, "50 eV": 23.8, "70 eV": 25.0, "100 eV": 24.1, "200 eV": 18.9, "500 eV": 11.0, "1000 eV": 6.63}, "its_peak": {"eV": 72, "Å²": 25.0}, "BEB_rate_coefficient_for_Maxwellian_electrons_m³_per_s": {"kT = 2 eV": {"value": 1.1e-15, "with_the_methods'_highest_and_lowest_ionisation_energies": [1.1e-15, 1.4e-15]}, "kT = 3 eV": {"value": 6.8e-15, "with_the_methods'_highest_and_lowest_ionisation_energies": [6.8e-15, 7.7e-15]}, "kT = 5 eV": {"value": 3.8e-14, "with_the_methods'_highest_and_lowest_ionisation_energies": [3.8e-14, 4e-14]}, "kT = 10 eV": {"value": 1.8e-13, "with_the_methods'_highest_and_lowest_ionisation_energies": [1.8e-13, 1.9e-13]}}, "on_G₀W₀'s_levels": {"G₀W₀_levels_[binding_eV,kinetic_eV,electrons,make-up]": [[7.7, 42.1, 2, "71% N 2p"], [8.4, 36.4, 2, "60% N 2p"], [8.8, 24.5, 2, "33% Sn 5p, 29% Sn 5s"], [10.8, 39.6, 2, "42% N 2p, 25% C 2p"], [12.2, 31.8, 4, "50% C 2p, 42% H 1s"], [12.8, 32.0, 4, "54% C 2p, 33% H 1s"], [13.0, 31.5, 2, "61% C 2p"], [13.7, 29.5, 6, "58% C 2p, 33% H 1s"], [14.4, 33.2, 2, "55% C 2p, 23% N 2p"], [14.5, 28.2, 4, "52% C 2p, 24% H 1s"], [15.4, 29.1, 4, "54% C 2p, 21% H 1s"], [15.9, 26.3, 2, "55% C 2p, 24% H 1s"], [16.6, 25.5, 2, "38% C 2p, 27% N 2p"], [19.1, 36.7, 4, "30% H 1s, 25% C 2p"], [21.5, 37.7, 4, "37% C 2s, 30% H 1s"], [23.6, 38.2, 4, "53% C 2s, 27% H 1s"], [27.0, 45.9, 4, "40% N 2s, 29% C 2s"], [279.7, 435.5, 12, "99% C 1s", "DFT's"], [391.4, 601.4, 4, "100% N 1s", "DFT's"]], "BEB_cross_section_Å²": {"8 eV": 0.0672, "10 eV": 1.03, "12 eV": 2.31, "15 eV": 5.29, "20 eV": 11.6, "30 eV": 20.3, "50 eV": 27.0, "70 eV": 28.0, "100 eV": 26.9, "200 eV": 20.9, "500 eV": 12.0, "1000 eV": 7.24}, "its_peak": {"eV": 69, "Å²": 28.0}, "BEB_rate_coefficient_for_Maxwellian_electrons_m³_per_s": {"kT = 2 eV": 1.3e-15, "kT = 3 eV": 8.2e-15, "kT = 5 eV": 4.5e-14, "kT = 10 eV": 2.1e-13}, "agreement": "Its first level, at 7.66 eV, is 2% above ωB97M-V's vertical ionisation energy. Its peak is 12% above that on Hartree–Fock's levels, and its rate at kT = 3 eV is 20% above theirs."}, "in_ωB97M-V": {"dipole_moment_D": 0.26, "mean_polarisability_Å³": 21.1}, "atoms_in_ωB97X-D3(BJ)_Å": "Sn 0.000 0.000 0.000; C -3.720 -1.240 1.003; C -2.624 -0.267 1.444; N -1.277 -0.809 1.356; C -0.975 -1.803 2.366; H -3.557 -1.556 -0.040; H -3.731 -2.145 1.632; H -4.715 -0.772 1.075; H -2.829 0.067 2.482; H -2.679 0.640 0.813; H 0.108 -1.985 2.413; H -1.295 -1.450 3.366; H -1.470 -2.778 2.191; C 3.771 -1.418 0.422; C 2.665 -1.245 -0.622; N 1.328 -1.531 -0.127; C 1.071 -2.940 0.100; H 3.816 -2.454 0.793; H 3.591 -0.757 1.285; H 4.757 -1.172 -0.004; H 2.686 -0.203 -0.993; H 2.888 -1.889 -1.498; H 1.402 -3.539 -0.771; H -0.006 -3.116 0.231; H 1.587 -3.346 0.991", "notes_on_the_results": {"doubts": ["In the reference determinant of B2GP-PLYP-D3(BJ), Sn(NEtMe)2⁺ at the neutral's structure is a mixture of spins (⟨S²⟩ is 0.99, against 0.75 for a pure doublet), which makes B2GP-PLYP-D3(BJ) less sure."]}, "run_times": ["ωB97X-D3(BJ) relaxations of a neutral species, with its vibrations, and its single points in four functionals and with spin–orbit coupling, and its ions at that structure, its Hartree–Fock orbitals and its dipole in small fields, in PySCF (25 atoms): 1,003 s on 16 vCPUs (Intel Xeon).", "ωB97X-D3(BJ) single points of a neutral and its cation, with the neutral's Hartree–Fock orbitals and G0W0 levels, in PySCF (25 atoms): 229 s on 16 vCPUs (AMD EPYC)."]}